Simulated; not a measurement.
{"material": "amorphous Si₄O₅N₂", "defect": "In in place of Si", "method": "These results are calculated by density functional theory, in the hybrid HSE06 unless a key names another functional. The film is modelled by 6 periodic cells, with no surface, which were chosen from 32 for a low energy, a wide gap and few dangling bonds. First learned NEP potentials quenched them from the melt at about 4 K/ps and a chosen density, with springs against gas molecules, and the learned PET-MAD-S 1.6 annealed those. r²SCAN then aged each by keeping whichever of over 100 local disturbances lowered it, and r²SCAN+rVV10 relaxed it to zero stress. Plain r²SCAN then relaxed its atoms once more. Each site is a random Si atom of a cell. The film only relaxes about the defect, and isn't melted or annealed with it, so an impurity that was there during growth may be bonded otherwise. Our plane-wave PAW DFT code relaxed each charge at fixed volume and spin, first in r²SCAN (500 eV) from distorted starts and from the neighbouring charges' structures, and then in HSE06 (450 eV) from the best of those, at the k-point (¼, ¼, ¼), with Γ too for the band edges. Spin–orbit coupling and zero-point motion are left out. Charged cells have Kumagai and Oba's correction, and vertical levels that of Gake et al., both in our own code, with the film's dielectric constants from perturbation theory in r²SCAN, at Γ in one to three of its cells.", "known_error": "In our tests, mostly on vacancies, H and main-group guests in oxides and nitrides, a site's thermodynamic level in HSE06 moved by 0.05 eV in VASP at the same structures (root mean square), by 0.2 in a cell four times as large, and by 0.2 with 60% more starts, which moved a mean of six sites by 0.1. Most hardly moved, and a few by 1 eV or more. Those starts moved HSE06's vertical levels by 0.4 eV, and formation energies in both HSE06 and r²SCAN by 0.2, apart from two sites in Si₃N₄. Where we compared them, HSE06's gaps of such cells lay from about 1.5 eV under measured ones (SiO₂ and AlN) to about 1 over (Nb₂O₅), so whether a level near an edge is in a real film's gap isn't settled.", "check_against_measurements": "We found no measured level of an identified defect in an amorphous nitride. In HSE06, eleven vertical levels in amorphous oxides were 0.9 eV from measured absorption, photoemission and detrapping energies (root mean square), which misses our bar of 0.6, though an absorption also has the attraction that these leave out. The error in a change was 1.2 eV, against 2.1 for predicting none. HSE06's thermodynamic levels in two silicate glasses failed against redox potentials in melts: under 80% of pairs were in order, and changes were worse than predicting none. A melt compensates each charge and these cells don't, and the errors follow the defect's charge, by about 1 eV for each unit.", "warnings": ["Some of these results are doubtful; see the notes after them."], "definitions": "A level is the Fermi level at which two relaxed charges are equal in energy, whatever barrier lies between them. A vertical level keeps the atoms of its first charge, and has no attraction between electron and hole. Each method's edges are its own highest filled and lowest empty levels of the same cell with nothing added. They can be tail states, and they and the film's own traps can lie on the miscoordinated atoms that a fast quench leaves. U is the level at which a charge gains an electron less that at which it loses one. It is given only at sites where every carrier is on or beside the defect, and the spin on the In changes in both steps with no bond between anions made or broken, so its mean needn't be the difference of the mean levels. A carrier counts as spread if under about half of it lies in a sphere of 15 atoms' volume. So small a cell can't hold a shallow, hydrogen-like state. A state with no unpaired electron is spin-restricted. Each method has its own state of each charge, which is the lowest that it found, except that one with a spread carrier has to be 0.7 eV lower to count, and one with a carrier trapped elsewhere 0.5 eV. Charges that weren't tried can be lower, as the film itself can trap further carriers. A bond is any contact within 0.45 Å of the covalent radii's sum that no third atom bridges at over 80°. Formation energies have the Fermi level at the method's own valence edge, and exchange atoms with tetragonal In and Si. They leave out what the glass itself gained, where undoing the defect shows a gain. If the In held all the change, its formal valence would be the charge plus 4. An atom's spin or share is that in its Voronoi cell.", "charges_tried": ["0", "−1", "−2"], "charges_left_out_as_too_large_for_the_cell": ["−3"], "site": "4 of 6", "place_angstrom": [10.47, 7.53, 4.8], "bonds_of_the_Si_that_was_there_in_r2scan": "O at 1.61, O at 1.62, O at 1.66, N at 1.75 Å", "the_host_cells_atoms_by_number_of_bonds_in_r2scan": {"N": {"3": 20}, "O": {"2": 50}, "Si": {"4": 40}}, "structure_before_relaxing_made_from_the_r2scan_host": {"lattice_angstrom": [[11.634, 0.081, 0.13], [0.072, 10.887, 0.218], [0.131, 0.229, 11.407]], "positions_angstrom": {"N1": [5.5, 7.4, 11.11], "N2": [5.78, 10.94, 4.86], "N3": [0.69, 7.97, 0.64], "N4": [2.12, 9.98, 9.23], "N5": [9.8, 7.62, 12.07], "N6": [10.91, 5.09, 2.33], "N7": [3.94, 0.5, 9.6], "N8": [4.57, 8.75, 9.26], "N9": [9.28, 4.69, 0.34], "N10": [4.95, 4.87, 10.03], "N11": [6.13, 4.45, 7.3], "N12": [11.59, 7.49, 3.46], "N13": [0.51, 0.34, 4.69], "N14": [11.84, 6.14, 11.01], "N15": [1.89, 5.86, 1.93], "N16": [-0.2, 3.01, 0.3], "N17": [7.74, 4.02, 9.64], "N18": [2.92, 6.78, 10.64], "N19": [6.68, 0.52, 10.71], "N20": [10.61, 3.16, 5.19], "O21": [3.92, 6.02, 3.93], "O22": [7.98, 4.08, 4.97], "O23": [8.92, 4.46, 7.3], "O24": [6.73, 4.95, 0.52], "O25": [9.63, 2.28, 8.35], "O26": [8.79, 9.92, 0.2], "O27": [10.57, 6.12, 5.68], "O28": [1.85, 9.17, 4.85], "O29": [2.54, 2.8, 7.56], "O30": [9.46, 2.97, 2.76], "O31": [3.2, 11.35, 3.69], "O32": [6.92, 0.56, 2.13], "O33": [2.06, 4.56, 9.42], "O34": [8.93, 7.74, 4.4], "O35": [6.54, 7.03, 8.44], "O36": [5.43, 2.13, 3.46], "O37": [8.08, 1.61, 4.38], "O38": [3.67, 5.8, 7.96], "O39": [4.35, 5.2, 1.32], "O40": [0.36, 2.37, 2.86], "O41": [11.3, 8.68, 9.73], "O42": [5.16, 6.63, 6.15], "O43": [5.59, 2.44, 9.02], "O44": [0.9, 9.08, 7.18], "O45": [1.57, 0.88, 11.17], "O46": [10.46, 4.46, 9.43], "O47": [3.73, 4.32, 5.83], "O48": [0.88, 5.04, 4.41], "O49": [5.04, 1.81, 0.3], "O50": [1.63, 2.74, 5.1], "O51": [3.3, 9.46, 11.58], "O52": [7.85, 8.63, 2.26], "O53": [4.09, 7.69, 2.33], "O54": [0.49, 4.34, 7.08], "O55": [3.92, 1.74, 5.64], "O56": [10.64, 1.11, 10.55], "O57": [4.25, 10.2, 7.05], "O58": [8.82, 10.91, 9.17], "O59": [4.41, 8.71, 4.84], "O60": [7.68, 6.39, 6.2], "O61": [1.29, 9.88, 2.48], "O62": [11.31, 11.01, 8.44], "O63": [7.36, 8.97, 9.81], "O64": [6.49, 8.84, 6.5], "O65": [10.79, 8.93, 5.56], "O66": [0.68, 2.49, 9.22], "O67": [7.64, 2.49, 0.63], "O68": [10.43, 9.51, 2.14], "O69": [8.31, 6.04, 2.57], "O70": [6.32, 7.25, 3.83], "Si71": [7.95, 4.17, 11.35], "Si72": [6.58, 1.28, 0.72], "Si73": [6.5, 7.27, 6.83], "Si74": [11.42, 4.7, 5.72], "Si75": [4.72, 7.48, 3.86], "Si76": [5.26, 1.36, 10.18], "Si77": [3.51, 6.12, 2.35], "Si78": [9.15, 8.89, 1.35], "Si79": [1.83, 10.48, 3.87], "Si80": [2.94, 2.93, 6.01], "Si81": [4.4, 1.12, 4.25], "Si82": [6.09, 8.05, 9.62], "Si83": [3.78, 10.1, 8.61], "Si84": [0.57, 9.61, 8.66], "Si85": [5.26, 9.67, 5.84], "Si86": [7.92, 10.36, 10.37], "Si87": [3.96, 8.17, 10.79], "Si88": [9.54, 5.86, 1.53], "Si89": [7.63, 4.78, 6.4], "Si90": [11.87, 8.76, 2.27], "Si91": [5.44, 5.73, 11.47], "Si92": [0.53, 9.64, 5.71], "Si93": [7.81, 7.39, 3.3], "Si94": [6.11, 3.98, 9.0], "Si95": [10.92, 4.71, 10.96], "Si96": [0.54, 5.82, 3.02], "Si97": [-0.7, 3.27, 1.98], "Si98": [10.08, 0.9, 9.03], "Si99": [3.39, 5.48, 9.53], "Si100": [2.67, 10.72, 10.69], "Si101": [0.36, 1.9, 10.71], "Si102": [11.21, 7.77, 11.09], "Si103": [0.3, 2.05, 4.48], "Si104": [6.72, 1.08, 3.67], "Si105": [1.36, 3.61, 8.29], "Si106": [9.04, 2.97, 4.35], "Si107": [9.17, 3.78, 8.72], "Si108": [1.47, 6.44, 0.34], "Si109": [4.63, 5.24, 6.79], "In110": [10.47, 7.53, 4.8]}}, "gap_in_hse06_ev": 5.61, "gap_in_r2scan_ev": 4.63, "levels": [{"charges": "0/−1", "above_valence_edge_in_hse06_ev": 1.06, "below_conduction_edge_in_hse06_ev": 4.54, "above_valence_edge_in_r2scan_ev": 0.52, "notes_on_hse06": ["Here the spin changes on the atoms beside the In, and hardly on the In itself."]}, {"charges": "−1/−2", "above_valence_edge_in_hse06_ev": 6.29, "below_conduction_edge_in_hse06_ev": -0.68, "above_valence_edge_in_r2scan_ev": 5.44, "notes_on_hse06": ["Here it lies above the conduction edge, so charge −2 is at best metastable."]}], "vertical_levels": [{"from_charge": "0", "to_charge": "−1", "above_valence_edge_in_hse06_ev": 2.3, "below_conduction_edge_in_hse06_ev": 3.3}, {"from_charge": "−2", "to_charge": "−1", "above_valence_edge_in_hse06_ev": 4.53, "below_conduction_edge_in_hse06_ev": 1.08}], "states_in_hse06": [{"charge": "0", "unpaired_electrons": 1, "carriers": "on or beside the defect", "lowest_of_the_charges_tried_at_fermi_levels": "below 1.06 eV", "formation_energy_in_r2scan_ev": 5.65, "bonds_of_the_added_In": "O at 1.97, O at 1.99, O at 1.99, N at 2.30 Å", "atoms_with_most_spin": [{"atom": "N12", "spin": 0.82, "from_the_added_atom_angstrom": 2.3, "bonds": "Si at 1.77, Si at 1.79, In at 2.30 Å"}], "other_minima": [{"uncorrected_energy_over_this_in_hse06_ev": 0.69, "unpaired_electrons": 1}], "unpaired_electrons_tried_in_either_method": [1], "starts": {"HSE06": 3, "r²SCAN": 15}, "largest_force_ev_per_angstrom": 0.036, "relaxed_positions_of_atoms_that_moved_over_0.15_angstrom": {"N13": [0.67, 0.46, 4.65], "O23": [8.84, 4.34, 7.36], "O27": [10.41, 5.86, 6.01], "O28": [1.67, 9.14, 4.69], "O34": [8.4, 8.23, 4.41], "O44": [1.01, 9.15, 7.09], "O48": [0.78, 5.17, 4.49], "O50": [1.64, 2.9, 5.07], "O52": [7.7, 8.61, 1.97], "O53": [3.88, 7.72, 2.35], "O61": [1.22, 10.01, 2.36], "O65": [10.62, 9.46, 5.69], "O69": [8.42, 6.22, 2.68], "O70": [6.13, 7.2, 3.58], "Si92": [0.5, 9.79, 5.68], "Si93": [7.64, 7.56, 3.21], "In110": [10.13, 7.62, 5.12]}}, {"charge": "−1", "unpaired_electrons": 0, "lowest_of_the_charges_tried_at_fermi_levels": "above 1.06 eV", "formation_energy_in_r2scan_ev": 6.16, "correction_included_in_hse06_ev": 0.24, "bonds_of_the_added_In": "O at 2.00, O at 2.00, O at 2.02, N at 2.13 Å", "unpaired_electrons_tried_in_either_method": [0], "starts": {"HSE06": 1, "r²SCAN": 7}, "largest_force_ev_per_angstrom": 0.013, "relaxed_positions_of_atoms_that_moved_over_0.15_angstrom": {"N13": [0.67, 0.47, 4.65], "O23": [8.83, 4.32, 7.36], "O27": [10.39, 5.88, 6.0], "O34": [8.42, 8.18, 4.48], "O44": [1.03, 9.14, 7.13], "O48": [0.76, 5.13, 4.46], "O50": [1.66, 2.89, 5.06], "O52": [7.76, 8.63, 2.03], "O53": [3.89, 7.71, 2.33], "O65": [10.66, 9.46, 5.72], "O69": [8.43, 6.21, 2.68], "O70": [6.16, 7.2, 3.58], "Si92": [0.54, 9.8, 5.7], "Si93": [7.68, 7.55, 3.25], "In110": [10.27, 7.63, 5.0]}}, {"charge": "−2", "unpaired_electrons": 1, "carriers": "on or beside the defect", "formation_energy_in_r2scan_ev": 11.6, "correction_included_in_hse06_ev": 1.2, "bonds_of_the_added_In": "O at 2.06, O at 2.12, O at 2.16, N at 2.38 Å", "atoms_with_most_spin": [{"atom": "In110", "spin": 0.51}, {"atom": "O65", "spin": 0.13, "from_the_added_atom_angstrom": 2.1, "bonds": "Si at 1.56, In at 2.12 Å"}, {"atom": "O27", "spin": 0.13, "from_the_added_atom_angstrom": 2.2, "bonds": "Si at 1.56, In at 2.16 Å"}], "unpaired_electrons_tried_in_either_method": [1], "starts": {"HSE06": 1, "r²SCAN": 12}, "largest_force_ev_per_angstrom": 0.016, "relaxed_positions_of_atoms_that_moved_over_0.15_angstrom": {"N13": [0.86, 0.51, 4.6], "N20": [10.68, 2.97, 5.17], "O22": [7.96, 3.88, 5.02], "O23": [8.8, 4.27, 7.4], "O25": [9.58, 2.24, 8.54], "O27": [10.11, 5.56, 5.7], "O31": [3.38, 11.25, 3.53], "O34": [8.5, 8.14, 4.58], "O37": [8.17, 1.49, 4.32], "O40": [0.45, 2.49, 2.77], "O44": [0.97, 9.2, 7.07], "O48": [0.75, 5.15, 4.49], "O50": [1.7, 2.94, 4.99], "O53": [3.94, 7.71, 2.34], "O65": [10.65, 9.78, 5.52], "O67": [7.55, 2.56, 0.76], "O69": [8.42, 6.2, 2.69], "O70": [6.21, 7.21, 3.63], "Si74": [11.32, 4.57, 5.73], "Si79": [1.95, 10.48, 3.77], "Si92": [0.56, 9.86, 5.63], "Si93": [7.76, 7.55, 3.35], "Si96": [0.46, 5.95, 3.09], "Si103": [0.44, 2.11, 4.37], "In110": [10.32, 7.69, 5.43]}}], "notes_on_the_results": {"warnings": ["HSE06 often shares a hole between two O in silica, as at five of our six sites of Al there, where spin resonance finds it on one."]}}